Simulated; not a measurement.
{"formula": "CsCoNpSe3", "space_group": "Cmcm", "property": "altermagnetism and spin splitting", "method": {"name": "r²SCAN+rVV10", "program": "dft", "known_error": "Its classing of a given order agreed with a second analysis for all 137 antiferromagnets in our tests, so it is as sure as the calculated order and structure."}, "notes": ["These values belong to the calculated collinear order, which may well not be the real one, and another order would have others.", "The values leave out spin–orbit coupling.", "The remaining notes are on the crystal's structure and ground state.", "A partly filled 5f shell has several states in r²SCAN, and a calculation can end in one that is up to 0.1 eV per atom above the lowest, with another gap and another ranking of the magnetic orders.", "The moments on neptunium are the spins alone, without the orbital moment, which opposes the spin and is usually as large or larger. The real moments on neptunium, and their order, may be quite different, or they may vanish.", "r²SCAN puts the filled 5f levels of neptunium too high and the empty ones too low, so the real gap may be much wider than r²SCAN's.", "r²SCAN+rVV10 can choose the wrong magnetic order, or give one to a crystal that really has none."], "caution": "The crystal's structure or ground state is in some doubt; see the notes after the results.", "structure": {"cell": {"a": 4.096, "b": 15.846, "c": 10.756}, "sites": [["Cs", "4c", 0, 0.2629, 0.25], ["Co", "4c", 0, 0.5395, 0.25], ["Np", "4a", 0, 0, 0], ["Se", "4c", 0, 0.947, 0.25], ["Se", "8f", 0, 0.3802, 0.5604]], "relaxed_in": "r²SCAN+rVV10", "starting_structure": "a calculated one from the Open Quantum Materials Database"}, "values": {"is_altermagnet": false, "largest_spin_moment_within_a_sphere_μB": 3.26, "best_other_order_less_best_altermagnet_meV_per_magnetic_atom": -26}, "ground_state": {"method": "r²SCAN+rVV10", "program": "dft", "energy_above_hull_meV_per_atom": 0, "magnetic_order": "antiferromagnetic"}, "notes_on_the_results": {"notes": ["In the calculated order, spins are opposed in half of the Co–Np pairs at 3.44 Å and in all of the Co–Co pairs at 4.10 Å. The real crystal's pattern can be another.", "It isn't an altermagnet, since a translation takes one spin's atoms to the other's, which makes the two spins' bands the same at every k-point. Of the orders that were searched, the best altermagnet lies 26 meV per Co or Np atom higher. That compares the best order of each sort on the structure and k-points of the search's rougher runs, and so leaves out what each gains by relaxing.", "The remaining notes are on the crystal's structure and ground state.", "In its magnetic order, a distortion strains the crystal by up to 0.5% and shifts atoms by up to 0.02 Å, which is averaged out in the structure that is given.", "The ground state's band edges weren't searched for again with spin–orbit coupling, so its gap with that may be too wide."]}}